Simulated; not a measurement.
{"formula": "Pd7Au", "space_group": "Fm-3m", "property": "optical response and colour of a metal", "method": {"name": "r²SCAN", "program": "dft", "known_error": "In our tests on 21 metals, its reflectance near 633 nm missed the measured one by 4 percentage points in the median, but by 19 to 28 in copper, TiN and AuAl₂, and in an earlier test by 38 in VN."}, "notes": ["The spectrum is that of independent particles, without local fields or spin–orbit coupling. The free electrons' damping isn't calculated, but taken as 0.1 eV. The transitions between bands are smeared by 0.1 eV, and their lifetimes, which would smooth peaks and dips, are left out.", "A reflectance is a flat surface's at normal incidence, and the colour is that of its mirror reflection in daylight. They and ε are means over polarisations. The film is free-standing and has that mean ε, and the sunlight is AM1.5G. The sphere is far smaller than the wavelength, and a value for a range is a mean over photon energy.", "These are the figures of the magnetic order that is given, and can change much with that order. The plasma energy and colour can be far off if the moments are false.", "The lowest plasmon is taken as the first energy at which ε₁ rises through zero with an ε₂ under 2, or under 5 if that zero is sharp. The strongest peak of energy loss can lie far higher. Over 8 eV ε₁ often grazes zero, so the plasmon can be many eV wide, and another zero could have counted. Its energy hasn't been tested against measurement."], "caution": "The crystal's structure or ground state is in some doubt; see the notes after the results.", "structure": {"cell": {"a": 7.879}, "sites": [["Pd", "4a", 0, 0, 0], ["Pd", "24d", 0, 0.25, 0.25], ["Au", "4b", 0.5, 0.5, 0.5]], "relaxed_in": "r²SCAN", "starting_structure": "a calculated one from the Alexandria database"}, "values": {"unscreened_plasma_energy_of_free_electrons_eV": 6.23, "lowest_plasmon_eV": 21.75, "interband_onset_eV": null, "reflectance_percent": {"450 nm": 64, "550 nm": 68, "633 nm": 71, "650 nm": 72}, "permittivity_at_633_nm": {"ε1": -15, "ε2": 18}, "interband_ε2": {"0.5 eV": 74, "0.75 eV": 46, "1 eV": 36, "1.25 eV": 30, "1.5 eV": 26, "2 eV": 17, "3 eV": 9.3, "5 eV": 4.9}, "plasmonic_quality_−ε1/ε2_at_633_nm": 0.83, "colour_CIELAB": {"L*": 86, "a*": 1, "b*": 3, "C*": 3}, "sunlight_absorbed_by_an_opaque_piece_percent": 26, "daylight_through_a_10_nm_film_percent": 24, "absorption_of_a_small_sphere_in_water_um2_per_um3": {"400 to 700 nm": 17, "700 to 1350 nm": 3.2}, "mean_interband_ε2_from_800_to_2500_nm": 39}, "ground_state": {"method": "r²SCAN", "program": "dft", "energy_above_hull_meV_per_atom": 5, "magnetic_order": "ferromagnetic"}, "notes_on_the_results": {"notes": ["The DFT code found the electrons' ground state again for the spectrum, with its own PAW datasets, at the structure that an earlier build had relaxed. Its warning of lost_moment is only that some moments ended smaller than they began. We checked that they keep the ground state's order, and roughly its sizes. The spectrum's ε₁ includes, at each photon energy, the part from the empty bands above those that are summed, and from the atoms' cores where their datasets allow that.", "The mean ε₁ first rises through zero at 7.48 eV, but with an ε₂ of 2.1 that is too damped to count as a plasmon. With such a loss a zero counts only if its width is under a fifth of its energy, and this one's width is 4.19 eV. The lowest zero that is sharp, or has little loss, is the plasmon at 21.75 eV.", "The mean ε₂ of the transitions between bands is already over 1 at 0.3 eV, the lowest energy that is looked at, so no onset is given. A clear window, in which it stays under 1 just above the plasmon, is looked for only where the plasmon lies under 5 eV.", "The absorption of a small sphere of it in water has no strong, clear peak between 0.5 and 5 eV, but rises to 103 μm² per μm³ by 5 eV. The sphere's plasmon needs ε₁ near −3.5 and a small ε₂.", "The remaining notes are on the crystal's structure and ground state.", "DFT often gives a metal weak moments that the real one lacks, so this one's may not be real."]}, "run_times": {"this_property": ["r²SCAN single point with independent-particle optics (8 atoms, 9×9×9 k-mesh, 75 empty bands, k·p interpolation between the k-points, spin-polarised): 30 s on 16 vCPUs (Intel Xeon)."]}}